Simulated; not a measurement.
{"formula": "CsOH", "space_group": "Pnma", "property": "infrared spectrum", "method": {"name": "r²SCAN, from the harmonic vibrations at Γ and the Born charges", "program": "dft", "known_error": "In our tests of r²SCAN on 200 measured infrared and Raman lines of 41 crystals, half of the frequencies were within 1.6% and nine in ten within 7%, soft ones worst, but no intensity was compared with a measurement."}, "notes": ["By symmetry, the optical modes are 6Ag + 3B1g + 6B2g + 3B3g, seen in Raman spectra alone; 5B1u + 2B2u + 5B3u, seen in infrared spectra alone; and 3Au, seen in neither.", "Only a few kinds of bond are examined in naming a mode's motion, so it may also stretch others.", "The lines are at their harmonic, transverse frequencies. Stability away from Γ wasn't calculated. Intensities are areas, averaged over directions and for a mole of the formula as it's written. A relative one has the largest as 100, and is null where symmetry forbids the line. Brackets give the direction of the field that is absorbed. Only the main shares of the kinetic energy are given.", "Harmonic stretches of bonds to H lie several per cent above the real ones.", "The remaining notes are on the crystal's structure and ground state.", "The gap in r²SCAN is typically 20 to 30% too narrow, by our tests."], "values": {"infrared_active_lines": 12, "strongest_line_cm-1": 3595, "its_intensity_km_per_mol": 182, "total_intensity_km_per_mol": 888, "highest_polar_longitudinal_frequency_cm-1": 3631, "lines": [{"frequency_cm-1": 35, "symmetry": "Au", "relative_intensity": null, "raman_active": false, "kinetic_energy": "Cs 86%"}, {"frequency_cm-1": 38, "symmetry": "B1g", "relative_intensity": null, "raman_active": true, "kinetic_energy": "Cs 87%"}, {"frequency_cm-1": 42, "symmetry": "Ag", "relative_intensity": null, "raman_active": true, "kinetic_energy": "Cs 88%"}, {"frequency_cm-1": 50, "symmetry": "B1u (∥ c)", "relative_intensity": 0, "raman_active": false, "kinetic_energy": "Cs 98%"}, {"frequency_cm-1": 54, "symmetry": "B3g", "relative_intensity": null, "raman_active": true, "kinetic_energy": "Cs 88%"}, {"frequency_cm-1": 64, "symmetry": "B3u (∥ a)", "relative_intensity": 0, "raman_active": false, "kinetic_energy": "Cs 90%"}, {"frequency_cm-1": 64, "symmetry": "B2g", "relative_intensity": null, "raman_active": true, "kinetic_energy": "Cs 98%"}, {"frequency_cm-1": 69, "symmetry": "B2g", "relative_intensity": null, "raman_active": true, "kinetic_energy": "Cs 97%"}, {"frequency_cm-1": 84, "symmetry": "Ag", "relative_intensity": null, "raman_active": true, "kinetic_energy": "Cs 99%"}, {"frequency_cm-1": 88, "symmetry": "Au", "relative_intensity": null, "raman_active": false, "kinetic_energy": "O 86%", "motion": "shifts OH groups"}, {"frequency_cm-1": 92, "symmetry": "B3g", "relative_intensity": null, "raman_active": true, "kinetic_energy": "O 88%", "motion": "shifts OH groups"}, {"frequency_cm-1": 115, "symmetry": "B3u (∥ a)", "relative_intensity": 71, "raman_active": false, "kinetic_energy": "O 86%", "motion": "shifts OH groups"}, {"frequency_cm-1": 115, "symmetry": "B1g", "relative_intensity": null, "raman_active": true, "kinetic_energy": "O 86%", "motion": "shifts OH groups"}, {"frequency_cm-1": 116, "symmetry": "Ag", "relative_intensity": null, "raman_active": true, "kinetic_energy": "O 85%", "motion": "shifts OH groups"}, {"frequency_cm-1": 118, "symmetry": "B2u (∥ b)", "relative_intensity": 79, "raman_active": false, "kinetic_energy": "O 88%", "motion": "shifts OH groups"}, {"frequency_cm-1": 121, "symmetry": "B1u (∥ c)", "relative_intensity": 68, "raman_active": false, "kinetic_energy": "O 86%", "motion": "shifts OH groups"}, {"frequency_cm-1": 160, "symmetry": "Ag", "relative_intensity": null, "raman_active": true, "kinetic_energy": "O 95%", "motion": "shifts OH groups"}, {"frequency_cm-1": 183, "symmetry": "B1u (∥ c)", "relative_intensity": 0, "raman_active": false, "kinetic_energy": "O 94%", "motion": "shifts OH groups"}, {"frequency_cm-1": 183, "symmetry": "B2g", "relative_intensity": null, "raman_active": true, "kinetic_energy": "O 93%", "motion": "shifts OH groups"}, {"frequency_cm-1": 198, "symmetry": "B2g", "relative_intensity": null, "raman_active": true, "kinetic_energy": "O 94%", "motion": "shifts OH groups"}, {"frequency_cm-1": 202, "symmetry": "B3u (∥ a)", "relative_intensity": 2, "raman_active": false, "kinetic_energy": "O 86%", "motion": "shifts OH groups"}, {"frequency_cm-1": 678, "symmetry": "Ag", "relative_intensity": null, "raman_active": true, "kinetic_energy": "H 99%", "motion": "turns OH groups"}, {"frequency_cm-1": 679, "symmetry": "B3u (∥ a)", "relative_intensity": 30, "raman_active": false, "kinetic_energy": "H 99%", "motion": "turns OH groups"}, {"frequency_cm-1": 756, "symmetry": "Au", "relative_intensity": null, "raman_active": false, "kinetic_energy": "H 100%", "motion": "turns OH groups"}, {"frequency_cm-1": 757, "symmetry": "B3g", "relative_intensity": null, "raman_active": true, "kinetic_energy": "H 100%", "motion": "turns OH groups"}, {"frequency_cm-1": 793, "symmetry": "B2u (∥ b)", "relative_intensity": 51, "raman_active": false, "kinetic_energy": "H 98%", "motion": "turns OH groups"}, {"frequency_cm-1": 796, "symmetry": "B1g", "relative_intensity": null, "raman_active": true, "kinetic_energy": "H 98%", "motion": "turns OH groups"}, {"frequency_cm-1": 899, "symmetry": "B1u (∥ c)", "relative_intensity": 18, "raman_active": false, "kinetic_energy": "H 98%", "motion": "turns OH groups"}, {"frequency_cm-1": 902, "symmetry": "B2g", "relative_intensity": null, "raman_active": true, "kinetic_energy": "H 97%", "motion": "turns OH groups"}, {"frequency_cm-1": 3595, "symmetry": "Ag", "relative_intensity": null, "raman_active": true, "kinetic_energy": "H 94%", "motion": "stretches O–H"}, {"frequency_cm-1": 3595, "symmetry": "B3u (∥ a)", "relative_intensity": 100, "raman_active": false, "kinetic_energy": "H 94%", "motion": "stretches O–H"}, {"frequency_cm-1": 3625, "symmetry": "B1u (∥ c)", "relative_intensity": 69, "raman_active": false, "kinetic_energy": "H 94%", "motion": "stretches O–H"}, {"frequency_cm-1": 3630, "symmetry": "B2g", "relative_intensity": null, "raman_active": true, "kinetic_energy": "H 94%", "motion": "stretches O–H"}]}, "structure": {"cell": {"a": 4.502, "b": 4.332, "c": 11.414}, "sites": [["Cs", "4c", 0.2466, 0.25, 0.1117], ["O", "4c", 0.222, 0.25, 0.844], ["H", "4c", 0.377, 0.25, 0.7849]], "relaxed_in": "r²SCAN", "starting_structure": "a calculated one from the Materials Cloud three-dimensional crystals database, as copied in the data set Massive Atomic Diversity"}, "ground_state": {"method": "r²SCAN", "program": "dft", "energy_above_hull_meV_per_atom": 0, "magnetic_order": "none"}, "notes_on_the_results": {"notes": ["The Born charges, as means over directions and each element's atoms, are 1.32 for Cs, −1.65 for O and 0.33 for H."]}, "run_times": {"this_property": ["r²SCAN DFPT Γ-point phonons, permittivity and Born charges with their ground state (12 atoms, 48 k-points, further k-points of its own for the field's response): 19 s on 16 vCPUs (AMD EPYC)."]}}